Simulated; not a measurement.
{"formula": "Ni(SO4)2", "space_group": "C2/m", "property": "orbital make-up of the electronic states", "method": {"name": "r²SCAN+U+rVV10 (U = 2.4 eV on Ni), with Löwdin's projections of the states", "program": "our DFT code", "known_error": "In our tests on eleven compounds of Cr to Ni, VASP's U, which acts on other orbitals than our DFT code's, gave the d states 1 to 9 points more of the valence edge, in one made the lowest empty state another band's, and moved the d states' centre up by up to 0.4 eV and the anion's p down by up to 0.6 in the five where those were compared, while another choice of orbitals often changes a share by 10 to 60% of itself."}, "notes": ["Our DFT code projects the states on free atoms' orbitals, made orthogonal by Löwdin's method, and our own script averages over energy, so counts and shares are approximate.", "A shell's centre is the mean energy of the middle 80% of its filled states, over all its element's atoms, and its marks are the means around their 10% and 90% points. Its count includes its share of the bonds, so a formally empty shell has one too.", "What a shell has below the lowest energy that is counted, as in the 2s bands of N, O and F, is left out, so its count can be short.", "Energies are from the valence-band top, and states are counted down to −12 eV. A shell may have gaps between its marks, so its centre is a mean and needn't be a level. Weight in a distant band can pull a mark far out, and the centre too.", "The U lowers the filled states of the shell that it acts on and raises the empty ones, so these figures depend on its size.", "The shares of the highest filled and the lowest empty state are means over any states that are degenerate with them. Those within 0.3 eV can differ, since a flatter band nearby can outweigh that state.", "The rest of the states lies in shells that aren't named, such as most elements' outer s, or in no orbital, as between the atoms. Most metals' empty p shells aren't projected on, so their neighbours' counts and shares take in part of that weight.", "The remaining notes are on the crystal's structure and ground state.", "In our tests on oxides, the gap in r²SCAN with a U missed measured ones by 0.5 eV on average, and was about as often too wide as too narrow.", "r²SCAN+U+rVV10 can choose the wrong magnetic order, or give one to a crystal that really has none."], "caution": "The crystal's structure or ground state is in some doubt; see the notes after the results.", "values": {"filled_shells": {"Ni 3d": {"electrons_per_atom": 8.0, "centre_eV": -3.55, "lower_mark_eV": -6.2, "upper_mark_eV": -1.7}, "S 3p": {"electrons_per_atom": 1.2, "centre_eV": -6.11, "lower_mark_eV": -7.3, "upper_mark_eV": -2.8}, "O 2p": {"electrons_per_atom": 4.7, "centre_eV": -3.1, "lower_mark_eV": -7.2, "upper_mark_eV": -0.5}}, "shares_within_0.3_eV_of_the_valence_band_top_percent": {"O 2p": 94, "Ni 3d": 5, "the rest": 1}, "shares_within_0.3_eV_of_the_conduction_band_bottom_percent": {"O 2p": 70, "Ni 3d": 27, "the rest": 3}, "shares_of_the_highest_filled_state_percent": {"O 2p": 99, "the rest": 1}, "shares_of_the_lowest_empty_state_percent": {"O 2p": 73, "Ni 3d": 24, "S 3p": 1, "the rest": 3}}, "structure": {"cell": {"a": 9.042, "b": 6.762, "c": 4.443, "beta": 98.87}, "sites": [["Ni", "2a", 0, 0, 0], ["S", "4i", 0.195, 0, 0.6549], ["O", "4i", 0.1707, 0, 0.3143], ["O", "4i", 0.353, 0, 0.7486], ["O", "8j", 0.1108, 0.1691, 0.7772]], "relaxed_in": "r²SCAN+U+rVV10 (U = 2.4 eV on Ni)", "starting_structure": "a calculated one from the Alexandria database"}, "ground_state": {"method": "r²SCAN+U+rVV10", "program": "our DFT code", "energy_above_hull_meV_per_atom": 189, "magnetic_order": "ferrimagnetic", "kind_of_order_is_decided_in_this_method": false}, "notes_on_the_results": {"notes": ["The remaining notes are on the crystal's structure and ground state.", "The crystal's relaxation moved far from the starting structure.", "The magnetic order is undecided, since the lowest states are too close to rank with confidence."]}, "run_times": {"this_property": ["Our DFT code, r²SCAN+U+rVV10 single point with density of states (11 atoms, 252 k-points, 1,573-point k-mesh for the density of states, spin-polarised): 56 s on 16 vCPUs (AMD EPYC)."]}}